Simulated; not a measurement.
{"series": "Single impacts of Ar on bare GaN(10-10), along the normal, aimed at a point 0.1 Å from the middle of the widest gap between the top atoms", "what_changes": "the impact's energy", "about": "These values are gathered from the members' own records, and the series may have further members that aren't given here. A pair of members is compared in the methods that have both. The methods disagree on it if two put it in opposite orders, each by more than any stated margin, and it's otherwise too close to tell if one is within that margin. Signs are counted likewise. A percentage is null where the mean size is within the margin. Agreement between methods doesn't show that they're right.", "quantities": [{"quantity": "the share of its energy that the projectile takes away, in %", "methods_and_checks": ["Each value is from one trajectory of a neutral atom into a slab at rest, by Born–Oppenheimer dynamics in VASP in the functional that is named. It hasn't been checked against measurements. The periodic cells are small, which can change what leaves and the damage. Such cells were tested against much larger ones with Ar, on a learned potential. Where either cell lost an atom off its top, both lost as many in about 70%. The counts of broken bonds differed by 28% of their mean. Bonds are judged by distance."], "members": [{"member": "15 eV", "note": "In r²SCAN: The Ar is reflected, and keeps 4.20 eV (28.0% of its energy). Nothing else leaves within 191 fs. No bond is left broken or new.", "r²SCAN": 28.0}, {"member": "25 eV", "note": "In r²SCAN: The Ar is reflected, and keeps 5.55 eV (22.2% of its energy). Nothing else leaves within 459 fs. No bond is left broken or new.", "r²SCAN": 22.2}]}, {"quantity": "the projectile's greatest depth beneath the host's highest atom, in Å", "methods_and_checks": ["Each value is from one trajectory of a neutral atom into a slab at rest, by Born–Oppenheimer dynamics in VASP in the functional that is named. It hasn't been checked against measurements."], "members": [{"member": "15 eV", "r²SCAN": -0.11}, {"member": "25 eV", "r²SCAN": 1.53}]}, {"quantity": "the greatest kinetic energy of any of the slab's atoms, in eV", "methods_and_checks": ["Each value is from one trajectory of a neutral atom into a slab at rest, by Born–Oppenheimer dynamics in VASP in the functional that is named. It hasn't been checked against measurements."], "members": [{"member": "15 eV", "r²SCAN": 1.87}, {"member": "25 eV", "r²SCAN": 2.23}]}, {"quantity": "the potential energy at the step with the greatest force on the projectile, in eV", "methods_and_checks": ["Single points in VASP on structures from one r²SCAN trajectory for each member, counted from the slab at rest and the projectile far away. All the methods share those structures, and what an impact leaves is partly chance, so their agreement doesn't make a jump between members a trend. No such energy has been checked against a measurement."], "members": [{"member": "15 eV", "r²SCAN": 10.04, "r²SCAN+rVV10": 9.8, "PBEsol": 9.32, "RPBE": 10.91}, {"member": "25 eV", "r²SCAN": 13.62, "r²SCAN+rVV10": 13.38, "PBEsol": 12.71, "RPBE": 14.48}], "agreement": {"margin": 0.2, "all methods": {"on_each_member's_sign": {"agree": 2, "disagree": 0}, "on_each_pair's_order": {"agree": 1, "disagree": 0}}, "r²SCAN+rVV10 against r²SCAN": {"on_each_member's_sign": {"agree": 2, "disagree": 0}, "on_each_pair's_order": {"agree": 1, "disagree": 0}, "mean_difference": -0.24, "mean_absolute_difference_as_percent_of_the_mean_size": 2.0, "mean_absolute_difference_in_changes_between_members_as_percent_of_their_mean_size": 0.0}, "PBEsol against r²SCAN": {"on_each_member's_sign": {"agree": 2, "disagree": 0}, "on_each_pair's_order": {"agree": 1, "disagree": 0}, "mean_difference": -0.815, "mean_absolute_difference_as_percent_of_the_mean_size": 6.9, "mean_absolute_difference_in_changes_between_members_as_percent_of_their_mean_size": 5.3}, "RPBE against r²SCAN": {"on_each_member's_sign": {"agree": 2, "disagree": 0}, "on_each_pair's_order": {"agree": 1, "disagree": 0}, "mean_difference": 0.865, "mean_absolute_difference_as_percent_of_the_mean_size": 7.3, "mean_absolute_difference_in_changes_between_members_as_percent_of_their_mean_size": 0.3}}}]}